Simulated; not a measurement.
{"formula": "SrCu2ZnAl", "space_group": "Imm2", "property": "relaxed structure and formation energy", "method": {"name": "r²SCAN", "program": "dft", "known_error": "On alloys and other crystals with few anions or none in our tests, it missed measured formation enthalpies by 0.05 eV per atom and volumes by 1.5% on average. Its competing phases and elements may have used any of our builds. Put on one zero, their energies agreed within 0.13 meV per atom in nine of ten, but about one magnetic run in fifty ended in another state."}, "notes": ["A learned potential took the relaxation's first steps, and DFT finished it. No distortion of lower symmetry was looked for, except any that an order of spins or orbitals brings, so the crystal may be unstable against one.", "The hull is built from a list of measured and predicted phases of these elements, in the same method. Most of those were relaxed by a learned potential and then loosely by DFT, which in a few left the potential's cell as it was.", "In our tests the cohesive energies of 22 transition metals missed by 0.4 eV per atom on average, and a compound carries its elements' errors in proportion.", "The states at the Fermi level are averaged over about 0.1 eV.", "A label such as Cu1 counts that element's sites, in the structure's order.", "The formation energy is relative to fcc Sr (ferromagnetic in r²SCAN, unlike the real metal; the moments lower that metal by about 8 meV per Sr atom), fcc Cu, hcp Zn and fcc Al.", "Our list of phases has no other structure of this formula, so none was compared."], "values": {"formation_energy_eV_per_atom": -0.15, "energy_above_hull_meV_per_atom": 116, "cohesive_energy_eV_per_atom": 3.08, "band_gap_eV": 0.0, "states_at_fermi_level_per_eV_per_atom": 0.39, "unenhanced_sommerfeld_coefficient_mJ_per_K2_per_mol_of_atoms": 0.91, "density_g_per_cm3": 5.39, "volume_Å3_per_atom": 18.93, "magnetic_order": "none", "dimensions_of_bonding": 3, "is_polar": true, "nearest_neighbours_Å": {"Cu–Al": 2.46, "Cu–Zn": 2.51, "Sr–Cu": 3.23}, "neighbours": {"Sr": "8 Cu (4 at 3.23, 2 at 3.33 and 2 at 3.50 Å), 4 Zn at 3.24 Å and 4 Al (2 at 3.40 and 2 at 3.43 Å)", "Cu1": "2 Al at 2.46 Å, 2 Cu at 2.53 Å, 1 Zn at 2.59 Å and 4 Sr at 3.23 Å", "Cu2": "2 Zn at 2.51 Å, 2 Cu at 2.53 Å, 4 Al at 2.96 Å and 4 Sr (2 at 3.33 and 2 at 3.50 Å) [distorted cuboctahedron]", "Zn": "3 Cu (2 at 2.51 and 1 at 2.59 Å), 2 Al at 2.58 Å and 4 Sr at 3.24 Å", "Al": "6 Cu (2 at 2.46 and 4 at 2.96 Å), 2 Zn at 2.58 Å and 4 Sr (2 at 3.40 and 2 at 3.43 Å) [distorted cuboctahedron]"}, "lowest_mixture_of_other_formulas": [{"formula": "SrCu2Al", "space_group": "R-3m", "share_of_atoms": 0.416, "formation_energy_eV_per_atom": -0.258, "structure_is_by_analogy": true}, {"formula": "SrCu2Zn3", "space_group": "Cmcm", "share_of_atoms": 0.24, "formation_energy_eV_per_atom": -0.209, "structure_is_from": "Alexandria"}, {"formula": "SrCu7Al6", "space_group": "Cmcm", "share_of_atoms": 0.224, "formation_energy_eV_per_atom": -0.351, "structure_is_by_analogy": true}, {"formula": "SrZn2", "space_group": "Imma", "share_of_atoms": 0.12, "formation_energy_eV_per_atom": -0.246, "structure_is_from": "the Materials Project"}], "energy_above_that_mixture_meV_per_atom": 116}, "structure": {"cell": {"a": 4.1, "b": 4.282, "c": 10.781}, "sites": [["Sr", "2a", 0, 0, 0], ["Cu", "2a", 0, 0, 0.3809], ["Cu", "2b", 0, 0.5, 0.2565], ["Zn", "2a", 0, 0, 0.6215], ["Al", "2b", 0, 0.5, 0.7556]], "relaxed_in": "r²SCAN", "before_relaxation": {"source": "a calculated one from the Alexandria database", "space_group": "Imm2", "cell": {"a": 4.163, "b": 4.327, "c": 10.796}, "sites": [["Sr", "2a", 0, 0, 0], ["Cu", "2a", 0, 0, 0.3802], ["Cu", "2b", 0, 0.5, 0.2563], ["Zn", "2a", 0, 0, 0.6197], ["Al", "2b", 0, 0.5, 0.7553]]}}, "notes_on_the_results": {"notes": ["No lower state came from starting with parallel spins."]}, "run_times": {"relaxation_and_ground_state": ["The learned potential PET-MAD, first guess at the structure, which DFT may not use (5 atoms): 9 s on 4 vCPUs (Intel Xeon).", "r²SCAN single point, 5 runs (5 atoms): from 8 s (320 k-points, light settings) to 15 s (960 k-points) on 4 vCPUs (AMD EPYC), summing to 55 s.", "r²SCAN relaxation (5 atoms, 392 k-points, 6 steps): 21 s on 4 vCPUs (AMD EPYC).", "r²SCAN relaxation (5 atoms, 960 k-points, 7 steps): 15 s on 16 vCPUs (AMD EPYC).", "r²SCAN single point with band energies (5 atoms, 480 k-points, bands at 331 k-points): 19 s on 4 vCPUs (AMD EPYC).", "Together these used 11 vCPU-minutes."]}}